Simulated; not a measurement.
{"formula": "InGe2NbO8", "space_group": "I-4m2", "property": "spin–orbit splittings at the band edges", "method": {"name": "r²SCAN with spin–orbit coupling", "program": "dft", "known_error": "In our tests on 11 semiconductors with no atom heavier than tellurium, r²SCAN's split-off energies were typically 5% under the measured ones (in Carrier and Wei, arXiv:cond-mat/0403409), while its gaps are usually too narrow, and its spin splittings have had only one test against measurement (Sakano et al., arXiv:1205.3005)."}, "notes": ["The bands, and so the gap, were made self-consistent with spin–orbit coupling, with no atom moved.", "Coordinates of k are in the reciprocal axes of the conventional cell.", "The remaining notes are on the crystal's structure and ground state.", "In a wide-gap oxide of Ti, V, Nb, Ta, Mo or W, the gap in r²SCAN is typically 0 to 15% below the measured edge of absorption, by our tests."], "values": {"r²SCAN_gap_without_the_coupling_eV": 3.59, "r²SCAN_gap_with_the_coupling_eV": 3.59, "valence_top_at": "near k = (0, 0, 0.17)", "conduction_bottom_at": "zone-boundary point k = (0.5, 0.5, 0)", "valence_spin_splitting_meV": 0, "conduction_spin_splitting_meV": 0, "conduction_spin_splitting_coefficient_α_eV_Å": 0.09}, "structure": {"cell": {"a": 6.615, "c": 6.268}, "sites": [["In", "2a", 0, 0, 0], ["Ge", "2b", 0, 0, 0.5], ["Ge", "2c", 0, 0.5, 0.25], ["Nb", "2d", 0, 0.5, 0.75], ["O", "8i", 0.1987, 0, 0.3167], ["O", "8i", 0.3187, 0, 0.9527]], "relaxed_in": "r²SCAN", "starting_structure": "a calculated one from the Alexandria database"}, "ground_state": {"method": "r²SCAN", "program": "dft", "energy_above_hull_meV_per_atom": 97, "magnetic_order": "none"}, "notes_on_the_results": {"notes": ["Without the coupling, neither edge is a threefold level that lies clear of the other bands, so no split-off energy is given.", "Spins at the valence edge: the band's two branches lie within 1 meV of each other. The edge lies 0.167 Å⁻¹ from Γ, where time reversal makes them meet, and 7.0 meV higher than the band there. That is more than the splitting, so the edge has been moved by something else, and no linear coefficient describes it.", "Spins at the conduction edge: the band's two branches lie within 1 meV of each other. Near the zone-boundary point k = (0.5, 0.5, 0) they part by 2αk, with a linear coefficient α of 0.09 eV Å along [1 −1 0], 0.05 along [1 1 0], and next to nothing at right angles to both. The spins point towards the point or away from it, in a radial pattern. Their component along any one axis makes up at most 73% of their squared length, with each direction of k weighted by its splitting squared. The points that are equivalent to it, or nearly, have other axes, and over them all the share is 49%. Rashba's pattern makes up 0% of the spins' squared length, with the same weights."]}, "run_times": {"this_property": ["r²SCAN+SOC single point with band energies (12 atoms, 4×4×4 k-mesh, with a search for the band edges over many further k-points): 16 s on 16 vCPUs (AMD EPYC)."]}}